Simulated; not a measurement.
{"formula": "C9H10ClF2NPd", "space_group": "P-1", "property": "relaxed structure and formation energy", "method": {"name": "r²SCAN+rVV10", "program": "dft", "known_error": "On molecular and organic crystals with hydrogen in our tests, none with a Hubbard U, it put 14 formation energies 0.1 eV per atom below their measured enthalpies, and made volumes 5% too small, on average. Its competing phases and elements may have used any of our builds. Put on one zero, their energies agreed within 0.13 meV per atom in nine of ten, but about one magnetic run in fifty ended in another state."}, "notes": ["The hull is built from a list of measured and predicted phases of these elements, in the same method. Most of those were relaxed by a learned potential and then loosely by DFT, which in a few left the potential's cell as it was.", "In our tests the cohesive energies of 22 transition metals missed by 0.4 eV per atom on average, and a compound carries its elements' errors in proportion.", "The formation energy leaves out zero-point energy, which matters with so much hydrogen.", "The cohesive energy is relative to free atoms, and not to free molecules.", "An organic compound can lie far above the hull and still keep, since its bonds change only over high barriers.", "The groups are judged by their atoms' distances, and leave out bonds to metals.", "A label such as H1 counts that element's sites, in the structure's order.", "The formation energy is relative to N₂ molecules, H₂ molecules, fcc Pd (ferromagnetic in r²SCAN+rVV10, unlike the real metal; the moments lower that metal by about 10 meV per Pd atom), graphite, Cl₂ molecules and F₂ molecules.", "Our list of phases has no other structure of this formula, so none was compared.", "In a crystal of molecules, the gap in r²SCAN+rVV10 was typically 35 to 45% narrower than by G₀W₀ in our tests."], "values": {"formation_energy_eV_per_atom": -0.258, "energy_above_hull_meV_per_atom": 256, "cohesive_energy_eV_per_atom": 4.64, "band_gap_eV": 3.01, "gap_is_direct": false, "least_direct_gap_eV": 3.03, "density_g_per_cm3": 2.18, "volume_Å3_per_atom": 9.9, "magnetic_order": "none", "covalent_groups_of_non_metals_per_formula_unit": {"C9H10F2N": 1}, "dimensions_of_bonding": 0, "is_polar": false, "nearest_neighbours_Å": {"H–C": 1.08, "C–F": 1.35, "C–C": 1.38, "N–C": 1.47, "Pd–C": 1.96, "Pd–Cl": 2.34}, "neighbours": {"N": "3 C (1 at 1.47, 1 at 1.48 and 1 at 1.50 Å) and 1 Pd at 2.08 Å", "H1, H2, H3, H4, H5, H6, H7, H8, H9 and H10": "1 C at 1.08 to 1.10 Å", "Pd": "1 C at 1.96 Å, 1 N at 2.08 Å (C–Pd–N 82°) and 2 Cl at 2.34 and 2.46 Å [PdCNCl₂ square, angles 82 to 98°]", "C1 and C2": "3 H at 1.09 Å and 1 N at 1.47 to 1.48 Å", "C3": "2 C at 1.39 and 1.41 Å (119° apart) and 1 Pd at 1.96 Å", "C4": "2 H at 1.09 and 1.10 Å (108° apart), 1 C at 1.49 Å and 1 N at 1.50 Å (C–C–N 108°)", "C5 and C9": "1 F at 1.35 Å and 2 C at 1.38 Å", "C6 and C7": "1 H at 1.08 to 1.09 Å and 2 C at 1.38 to 1.39 Å (C–C–C 119°)", "C8": "3 C (1 at 1.39, 1 at 1.41 and 1 at 1.49 Å)", "Cl": "2 Pd at 2.34 and 2.46 Å (95° apart)", "F1 and F2": "1 C at 1.35 Å"}, "shortest_distances_of_other_pairs_Å": {"Pd–Pd": 3.54}, "lowest_mixture_of_other_formulas": [{"formula": "C", "share_of_atoms": 0.328}, {"formula": "NH4(HF)3F", "space_group": "R3c", "share_of_atoms": 0.25, "formation_energy_eV_per_atom": -1.365, "structure_is_from": "the Materials Project"}, {"formula": "CH4", "space_group": "I-43m", "share_of_atoms": 0.234, "formation_energy_eV_per_atom": -0.258, "structure_is_from": "the Materials Project"}, {"formula": "(NH4)2PdCl4", "space_group": "P422", "share_of_atoms": 0.156, "formation_energy_eV_per_atom": -0.715, "structure_is_from": "our own calculations"}, {"formula": "Pd", "share_of_atoms": 0.031}], "energy_above_that_mixture_meV_per_atom": 256}, "measured": ["Measured at 110 K: a = 7.372 Å, b = 8.485 Å, c = 9.142 Å, α = 81.05°, β = 66.78° and γ = 73.09° (Milani et al., Organometallics, 2015; COD 4087805). The relaxed volume is 5.4% smaller. In the measured cell, the relaxed fractional coordinates put every atom but H within 0.11 Å of its measured place, and every H within 0.27 Å. A measured place of H is often rough, above all where it was found with X-rays, which hardly see H and put it too near the atom that it is bonded to.", "Measured: volume 10.46 Å³/atom (110 K, diffraction)."], "structure": {"cell": {"a": 7.337, "b": 8.33, "c": 8.917, "alpha": 80.07, "beta": 65.95, "gamma": 72.99}, "sites": [["N", "2i", 0.1545, 0.2137, 0.2306], ["H", "2i", -0.0005, 0.3323, 0.4561], ["H", "2i", 0.041, 0.5836, 0.849], ["H", "2i", 0.0472, 0.1097, 0.4746], ["H", "2i", 0.1496, 0.7669, 0.5956], ["H", "2i", 0.1386, 0.4731, 0.2042], ["H", "2i", 0.2232, 0.3745, 0.0165], ["H", "2i", 0.313, 0.6344, 0.2014], ["H", "2i", 0.3374, 0.0289, 0.6459], ["H", "2i", 0.3757, 0.2382, 0.3174], ["H", "2i", 0.4686, 0.2044, 0.1059], ["Pd", "2i", 0.1306, 0.024, 0.1206], ["C", "2i", 0.0029, 0.2223, 0.4025], ["C", "2i", 0.1169, 0.38, 0.1444], ["C", "2i", 0.3324, 0.8868, 0.2127], ["C", "2i", 0.3685, 0.1669, 0.2284], ["C", "2i", 0.3699, 0.2725, 0.6566], ["C", "2i", 0.3838, 0.712, 0.2354], ["C", "2i", 0.4192, 0.099, 0.6773], ["C", "2i", 0.4301, 0.9808, 0.2589], ["C", "2i", 0.4688, 0.3657, 0.6984], ["Cl", "2i", 0.1162, 0.8013, 0.0003], ["F", "2i", 0.2253, 0.3538, 0.5947], ["F", "2i", 0.4176, 0.5347, 0.6755]], "relaxed_in": "r²SCAN+rVV10", "before_relaxation": {"source": "a measured one from the Crystallography Open Database", "space_group": "P-1", "cell": {"a": 7.372, "b": 8.485, "c": 9.142, "alpha": 81.05, "beta": 66.78, "gamma": 73.09}, "sites": [["N", "2i", 0.1543, 0.2133, 0.2249], ["H", "2i", 0.0107, 0.3151, 0.4412], ["H", "2i", 0.0198, 0.5899, 0.8557], ["H", "2i", 0.0334, 0.1245, 0.4523], ["H", "2i", 0.1319, 0.7544, 0.6072], ["H", "2i", 0.1423, 0.4569, 0.1887], ["H", "2i", 0.2101, 0.3689, 0.03], ["H", "2i", 0.3098, 0.6559, 0.2094], ["H", "2i", 0.355, 0.0328, 0.6539], ["H", "2i", 0.3724, 0.2243, 0.3072], ["H", "2i", 0.4616, 0.1986, 0.1229], ["Pd", "2i", 0.1289, 0.0255, 0.1182], ["C", "2i", 0.003, 0.2258, 0.3929], ["C", "2i", 0.1185, 0.3768, 0.1394], ["C", "2i", 0.328, 0.8911, 0.2113], ["C", "2i", 0.3679, 0.1674, 0.2251], ["C", "2i", 0.3753, 0.2645, 0.6593], ["C", "2i", 0.3758, 0.7188, 0.2358], ["C", "2i", 0.4223, 0.0943, 0.6808], ["C", "2i", 0.4274, 0.9835, 0.2566], ["C", "2i", 0.4758, 0.3558, 0.6994], ["Cl", "2i", 0.1144, 0.8043, 0.0023], ["F", "2i", 0.2316, 0.3445, 0.5978], ["F", "2i", 0.4264, 0.523, 0.677]]}}, "notes_on_the_results": {"notes": ["DFT reaches this structure both by itself and after a learned potential has taken the relaxation's first steps. No distortion of lower symmetry was looked for, except any that an order of spins or orbitals brings, so the crystal may be unstable against one.", "Its volume ends 5% smaller than in the measured structure from which it began. The calculation leaves out thermal and zero-point expansion.", "Through its 1 N and 2 Cl, Pd shares an edge with 1 Pd. That count leaves out C and F.", "The strongest bonds, judged by their lengths, form separate Pd₂C₁₈N₂H₂₀Cl₂F₄ groups, and the shortest contact between those is H–H at 2.06 Å. Between atoms other than H it is F–F at 2.95 Å.", "No moments survive from a start with parallel spins.", "The band gap is indirect, from the zone-boundary point k = (0, 0.5, 0.5) to a point near k = (0.32, 0.19, 0.22). The least direct gap lies at a point near k = (0.26, 0.16, 0.3). Here k is in the reciprocal axes of the conventional cell."]}, "run_times": {"relaxation_and_ground_state": ["The learned potential PET-MAD, first guess at the structure, which DFT may not use (48 atoms): 42 s on 4 vCPUs (AMD EPYC).", "r²SCAN+rVV10 single point, 2 runs (48 atoms, 3×3×3 k-mesh, spin-polarised): 15 to 20 s each on 16 vCPUs (Intel Xeon).", "r²SCAN+rVV10 relaxation, 3 runs (48 atoms): from 32 s (80 k-points, 2 steps) to 43 s (3×3×3 k-mesh, 13 steps) on 16 vCPUs (Intel Xeon), summing to 1.9 min.", "r²SCAN+rVV10 single point with band energies, 3 runs (48 atoms, 3×3×3 k-mesh): from 18 s (bands at 45 k-points) to 26 s (bands at 91 k-points) on 16 vCPUs (Intel Xeon), summing to 66 s.", "Together these used 60 vCPU-minutes."]}}